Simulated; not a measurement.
{"series": "RuCl4* → RuCl3* + Cl* on CsCl-type RuSi(110)", "what_changes": "the layer that covers the face", "about": "These values are gathered from the members' own records, and the series may have further members that aren't given here. A pair of members is compared in the methods that have both. The methods disagree on it if two put it in opposite orders, each by more than any stated margin, and it's otherwise too close to tell if one is within that margin. Signs are counted likewise. A percentage is null where the mean size is within the margin. Agreement between methods doesn't show that they're right.", "quantities": [{"quantity": "the top above the free molecule, in eV", "methods_and_checks": ["Plane-wave PAW DFT. rev-vdW-DF2 made the structures and vibrations, from starts that learned potentials proposed, and r²SCAN+rVV10, optB88-vdW and RPBE are single points on those structures. optB88-vdW is close kin to rev-vdW-DF2, so their agreement shows little. RPBE has no dispersion, so it binds large fragments too weakly, to the slab and to each other. A star marks what is adsorbed. Energies are electronic, with no zero-point energy unless they say so. PET-MAD ran with D3 dispersion. A covered cell keeps its whole layer, and no barrier to getting through that is counted. Against 15 barriers of small molecules on Ru, Rh, Ir and NiAl, derived from measurements (three are those of functionals that match molecular beams, one of them RPBE), the mean absolute error was 0.41 eV (46% of the mean size) in rev-vdW-DF2, 0.50 (55%) in r²SCAN+rVV10, 0.35 (39%) in optB88-vdW and 0.16 (18%) in RPBE. On average rev-vdW-DF2 put the 7 from the gas 0.56 eV (77%) too low, the 5 splittings on the surface 0.29 eV (31%) too low and the 3 recombinations 0.28 eV (22%) too high. In rev-vdW-DF2, 29 differences between them of over 0.2 eV (0.87 on average) were 58% off, and 86% had the right sign. So rev-vdW-DF2 missed our pass mark (0.2 eV and 25%, with differences under 50% off and 85% right in sign). RPBE met it. Trends between faces are barely tested. No measured case had a halogen, a precursor or a large ligand, or was on Mo or a silicide. That check is of clean faces. Among spectators only two values were checked, water's binding among O on Ru and CO's barrier to burning among O on Rh (with 0.44 of a layer, against the measured 0.5), and the mean absolute error was 0.18 eV (20% of the mean size) in rev-vdW-DF2, 0.33 (37%) in r²SCAN+rVV10, 0.18 (21%) in optB88-vdW and 0.27 (30%) in RPBE. These are too few for a pass."], "members": [{"member": "none", "rev-vdW-DF2": -3.98, "r²SCAN+rVV10": -4.25, "optB88-vdW": -3.88, "RPBE": -2.01}, {"member": "I*, 4 in the cell, or 4.1 a nm²", "note": "Its own record lists doubts. ", "rev-vdW-DF2": -2.32, "r²SCAN+rVV10": -2.37, "optB88-vdW": -2.32, "RPBE": 0.15}, {"member": "N(CH3)2*, 4 in the cell, or 4.1 a nm²", "note": "Its own record lists doubts. ", "rev-vdW-DF2": -1.18, "r²SCAN+rVV10": -1.27, "optB88-vdW": -1.3, "RPBE": 1.57}, {"member": "Cl*, 6 in the cell, or 6.2 a nm²", "note": "Its own record lists doubts. ", "rev-vdW-DF2": -2.03, "r²SCAN+rVV10": -2.03, "optB88-vdW": -2.14, "RPBE": 0.67}, {"member": "CH3*, 7 in the cell, or 7.2 a nm²", "note": "Its own record lists doubts. ", "rev-vdW-DF2": -1.06, "r²SCAN+rVV10": -1.45, "optB88-vdW": -0.89, "RPBE": 2.12}, {"member": "H*, 12 in the cell, or 12.3 a nm²", "note": "Its own record lists doubts. ", "rev-vdW-DF2": -1.91, "r²SCAN+rVV10": -1.97, "optB88-vdW": -1.71, "RPBE": -0.02}, {"member": "Si*, 14 in the cell, or 14.4 a nm²", "note": "In DFT a rough band between a minimum of the reactants and one of the products showed no saddle above both, so the top is the highest minimum on it. Its own record lists doubts.", "rev-vdW-DF2": -1.06, "r²SCAN+rVV10": -1.29, "optB88-vdW": -1.27, "RPBE": 0.13}, {"member": "Ru*, 16 in the cell, or 16.5 a nm²", "note": "Its own record lists doubts.", "rev-vdW-DF2": -7.04, "r²SCAN+rVV10": -7.81, "optB88-vdW": -6.92, "RPBE": -4.87}], "agreement": {"margin": 0.05, "all methods but RPBE": {"on_each_member's_sign": {"agree": 8, "disagree": 0}, "on_each_pair's_order": {"agree": 25, "disagree": 2, "too_close_to_tell": 1}}, "all methods": {"on_each_member's_sign": {"agree": 2, "disagree": 5, "too_close_to_tell": 1}, "on_each_pair's_order": {"agree": 21, "disagree": 6, "too_close_to_tell": 1}}, "r²SCAN+rVV10 against rev-vdW-DF2": {"on_each_member's_sign": {"agree": 8, "disagree": 0}, "on_each_pair's_order": {"agree": 25, "disagree": 1, "too_close_to_tell": 2}, "mean_difference": -0.232, "mean_absolute_difference_as_percent_of_the_mean_size": 9.0, "mean_absolute_difference_in_changes_between_members_as_percent_of_their_mean_size": 13.1}, "optB88-vdW against rev-vdW-DF2": {"on_each_member's_sign": {"agree": 8, "disagree": 0}, "on_each_pair's_order": {"agree": 26, "disagree": 0, "too_close_to_tell": 2}, "mean_difference": 0.0187, "mean_absolute_difference_as_percent_of_the_mean_size": 5.0, "mean_absolute_difference_in_changes_between_members_as_percent_of_their_mean_size": 8.5}, "RPBE against rev-vdW-DF2": {"on_each_member's_sign": {"agree": 2, "disagree": 5, "too_close_to_tell": 1}, "on_each_pair's_order": {"agree": 22, "disagree": 4, "too_close_to_tell": 2}, "mean_difference": 2.29, "mean_absolute_difference_as_percent_of_the_mean_size": 89.0, "mean_absolute_difference_in_changes_between_members_as_percent_of_their_mean_size": 34.5}}}]}